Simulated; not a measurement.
{"formula": "Fe2VSe4", "space_group": "C2/m", "property": "phonon spectrum", "method": {"name": "harmonic phonons by finite displacements in r²SCAN+rVV10", "program": "Our DFT code for the forces and phonopy 4.13 for the interpolation, with our own scripts for the force constants and sums", "known_error": "In our tests of r²SCAN, 11 of 136 crystals with a measured structure had an imaginary mode, and in 7 crystals whose lowest mode was at 20i to 73i cm⁻¹, VASP's lay within 9 cm⁻¹ of it."}, "notes": ["The force constants are from frozen waves at 14 distinct wavevectors, on a superlattice that is at least 12 Å across.", "The electrons are smeared by 0.15 eV, which weakens any anomaly that comes from the Fermi surface.", "The zone's boundary is listed only where a wave doubles the cell.", "The k-points can move a metal's low modes far: in our tests a denser mesh raised one by half in one metal, and made a large imaginary one real in another.", "The dispersion's lines are in the reciprocal axes of the conventional cell, and run from Γ up to the wave that doubles the primitive cell. A point with * is interpolated, which is least sure for the lowest branches, and can make a real mode imaginary.", "A negative frequency is an imaginary one.", "Wavevectors q are in the reciprocal axes of the conventional cell.", "The remaining notes are on the crystal's structure and ground state.", "Without a U, r²SCAN+rVV10 can turn an insulating sulfide or selenide with moments into a metal, as r²SCAN did GaV₄S₈ in our tests, though most such metals had no gap in HSE06 either.", "r²SCAN+rVV10 can give a metal moments that are too large, or that the real one lacks, and can choose the wrong order."], "caution": "Some of these results are doubtful; see the notes after them.", "structure": {"cell": {"a": 13.098, "b": 3.606, "c": 6.497, "beta": 119.2}, "sites": [["Fe", "4i", 0.2482, 0, 0.2858], ["V", "2a", 0, 0, 0], ["Se", "4i", 0.117, 0, 0.455], ["Se", "4i", 0.369, 0, 0.0321]], "relaxed_in": "r²SCAN+rVV10", "starting_structure": "a calculated one from the Materials Project"}, "values": {"has_imaginary_modes": true, "most_imaginary_frequency_cm-1": -43, "most_imaginary_at": "q = (1/2, 1/2, 0)", "highest_frequency_cm-1": 253, "optical_frequencies_at_gamma_cm-1": [72, 79, 85, 108, 109, 137, 153, 157, 163, 171, 182, 184, 203, 206, 209, 216, 220, 247], "frequencies_at_zone_boundary_cm-1": {"q = (1/2, 1/2, 0)": [-43, 69, 84, 87, 94, 103, 115, 126, 141, 142, 155, 170, 172, 178, 191, 193, 200, 206, 212, 230, 239], "q = (1/2, 1/2, 1/2)": [-32, 71, 80, 80, 85, 100, 111, 128, 140, 140, 144, 168, 174, 180, 185, 200, 206, 209, 216, 228, 246], "q = (1, 0, 0)": [43, 63, 63, 74, 91, 92, 96, 101, 129, 137, 146, 173, 175, 183, 184, 193, 205, 216, 218, 227, 252], "q = (1, 0, 1/2)": [44, 48, 72, 73, 78, 101, 104, 117, 142, 144, 155, 165, 171, 176, 182, 199, 201, 209, 215, 217, 253], "q = (0, 0, 1/2)": [55, 56, 65, 69, 75, 85, 85, 103, 128, 150, 161, 170, 177, 186, 188, 191, 201, 210, 211, 215, 253]}, "dispersion_cm-1": {"(ζ, 0, 0)": {"ζ = 0": [0, 0, 0, 72, 79, 85, 108, 109, 137, 153, 157, 163, 171, 182, 184, 203, 206, 209, 216, 220, 247], "ζ = 1/4*": [16, 20, 30, 77, 78, 85, 106, 107, 138, 150, 154, 167, 172, 180, 185, 202, 206, 210, 216, 222, 247], "ζ = 1/2": [28, 39, 58, 77, 81, 89, 99, 103, 137, 144, 152, 169, 175, 177, 186, 197, 205, 212, 219, 223, 248], "ζ = 3/4*": [38, 55, 71, 75, 82, 93, 96, 98, 133, 139, 149, 171, 176, 180, 185, 194, 205, 215, 219, 226, 251], "ζ = 1": [43, 63, 63, 74, 91, 92, 96, 101, 129, 137, 146, 173, 175, 183, 184, 193, 205, 216, 218, 227, 252]}, "(0, ζ, 0)": {"ζ = 0": [0, 0, 0, 72, 79, 85, 108, 109, 137, 153, 157, 163, 171, 182, 184, 203, 206, 209, 216, 220, 247], "ζ = 1/4*": [45, 55, 81, 84, 88, 104, 109, 122, 130, 139, 140, 161, 165, 181, 189, 197, 203, 203, 210, 237, 239], "ζ = 1/2": [-37, 67, 76, 92, 96, 99, 120, 126, 133, 145, 155, 171, 173, 175, 192, 192, 202, 207, 209, 230, 239], "ζ = 3/4*": [48, 53, 72, 73, 86, 100, 100, 121, 141, 146, 159, 175, 177, 181, 182, 193, 196, 206, 208, 229, 236], "ζ = 1": [43, 63, 63, 74, 91, 92, 96, 101, 129, 137, 146, 173, 175, 183, 184, 193, 205, 216, 218, 227, 252]}, "(0, 0, ζ)": {"ζ = 0": [0, 0, 0, 72, 79, 85, 108, 109, 137, 153, 157, 163, 171, 182, 184, 203, 206, 209, 216, 220, 247], "ζ = 1/8*": [15, 18, 34, 72, 78, 86, 106, 106, 133, 152, 157, 169, 172, 182, 184, 202, 205, 209, 216, 219, 247], "ζ = 1/4*": [30, 37, 64, 71, 77, 86, 96, 99, 129, 151, 158, 175, 175, 183, 185, 199, 201, 210, 215, 217, 249], "ζ = 3/8*": [44, 53, 64, 74, 80, 85, 90, 94, 128, 150, 160, 174, 177, 186, 187, 192, 201, 210, 211, 216, 252], "ζ = 1/2": [55, 56, 65, 69, 75, 85, 85, 103, 128, 150, 161, 170, 177, 186, 188, 191, 201, 210, 211, 215, 253]}}, "density_of_states": {"bin_width_cm-1": 20, "percent_of_modes": [0, 1, 5, 10, 11, 7, 7, 10, 12, 13, 14, 5, 4], "percent_imaginary": 0.9}, "mean_frequency_cm-1": null, "zero_point_energy_meV_per_atom": null, "vibrational_entropy_J_per_K_mol_atoms": null, "isochoric_heat_capacity_J_per_K_mol_atoms": null}, "ground_state": {"method": "r²SCAN+rVV10", "program": "our DFT code", "energy_above_hull_meV_per_atom": 60, "magnetic_order": "antiferromagnetic"}, "notes_on_the_results": {"notes": ["The imaginary modes weren't calculated again with more k-points, although too few can make one where the bands are steep.", "There are imaginary modes at 4 of the 14 wavevectors that were calculated. The lowest calculated mode is 43i cm⁻¹ at q = (1/2, 1/2, 0). It has 47% of its kinetic energy on Fe, 29% on V and 24% on Se. V moves furthest. So in r²SCAN the crystal would distort at 0 K, but that functional can invent such a mode in a magnetic metal. In our test it gave a stable ferromagnet (hcp Co) a mode of about 250i cm⁻¹ in two codes, where PBEsol has a real one at 266 cm⁻¹.", "The sums over the modes don't count as values, since they need every mode to be real. With every imaginary mode, which is 0.9% of all, taken as a real one of the same size, the sums over the zone give a mean frequency of 147 cm⁻¹, a zero-point energy of 27.3 meV per atom, and at 298 K an entropy of 36.8 and a heat capacity of 23.8 J/(K·mol of atoms).", "The forces are those of its calculated antiferromagnetic order at 0 K.", "The remaining notes are on the crystal's structure and ground state.", "Another structure of this formula, one from the Materials Project in space group Cm, lies 18 meV per atom below the crystal."]}, "run_times": {"this_property": ["Our DFT code, r²SCAN+rVV10 single point, 135 runs (spin-polarised): from 41 s (14 atoms, 384 k-points) to 16 min (56 atoms, 96 k-points) on 16 vCPUs, summing to 8.7 h.", "phonopy, phonon spectrum and thermal properties from given force constants (7 atoms): 2 s on 4 vCPUs (Intel Xeon).", "phonopy, phonon density of states from given force constants (7 atoms): 1 s on 4 vCPUs (Intel Xeon).", "phonopy, phonon dispersion from given force constants (7 atoms): 1 s on 4 vCPUs (Intel Xeon).", "Together these used 139 vCPU-hours."]}}